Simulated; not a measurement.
{"formula": "Cu2BeSnTe4", "space_group": "I-4", "property": "lattice thermal conductivity", "of": {"temperature_K": 300}, "method": {"name": "the phonons' Boltzmann equation with three-phonon, four-phonon and isotope scattering, and wave-like tunnelling between branches, on forces from r²SCAN+rVV10", "program": "The DFT code, phono3py 4.13 and FourPhonon 1.3, with our own scripts for the force constants", "known_error": "In our test of r²SCAN near 300 K on 44 crystals that are bonded in three dimensions, it lay typically 13% above single crystals' measured values and 50% above polycrystals', and one in ten was off by a factor of 2."}, "notes": ["The crystal is taken as perfectly ordered, and any mixing of its elements on one kind of site, as in a solid solution, would usually lower the conductivity, and greatly if their masses differ widely.", "The conductivity is a mean over directions, for the perfect lattice as it is at 0 K, whether or not that survives to this temperature.", "The force constants were fitted to the forces in 178 randomly displaced supercells, with Born charges found by perturbation theory with r²SCAN.", "The strongest bonds set the cubic forces' share, which says little of a loosely held atom.", "The carriers' medians are weighted by the heat that each mode carries, and that of the free path needn't be the product of the other two. These medians follow whichever modes still carry the heat, so more scattering can raise them.", "Branches are counted from the lowest at each wavevector.", "The phonons' mesh has 1,210 wavevectors, and a listed mode's share of the heat is that of all its equivalent wavevectors together. The modes nearest Γ also stand for the longer waves that the mesh misses, so their shares, and those of the lowest frequencies, depend on the mesh.", "Tunnelling between branches is in the conductivity, and is left out of the shares of the heat and of the medians.", "The grains' walls are taken to scatter every phonon. The values by axis within one grain have the bulk crystal's tunnelling.", "An element's sites are numbered in the order in which the structure lists them.", "Wavevectors q are in the reciprocal axes of the conventional cell.", "The values leave out spin–orbit coupling.", "The remaining notes are on the crystal's structure and ground state.", "The ground state's two gaps alone don't show whether spin–orbit coupling has inverted the bands.", "r²SCAN+rVV10 puts Cu's and Ag's filled d levels too high, so such a compound's gap is typically 0.6 to 1.1 eV too narrow, and can close.", "With spin–orbit coupling a gap in r²SCAN+rVV10 is usually too narrow, unless the bands are inverted, so it needn't be nearer the real one than the gap without."], "structure": {"cell": {"a": 5.992, "c": 11.874}, "sites": [["Cu", "2a", 0, 0, 0], ["Cu", "2c", 0, 0.5, 0.25], ["Be", "2b", 0, 0, 0.5], ["Sn", "2d", 0, 0.5, 0.75], ["Te", "8g", 0.2251, 0.259, 0.3866]], "relaxed_in": "r²SCAN+rVV10", "starting_structure": "a calculated one, made by putting other elements into a structure from the Materials Project or the Crystallography Open Database and relaxing it with the learned potential PET-OMat"}, "values": {"conductivity_W_per_m_K": 9.3, "conductivity_by_axis_W_per_m_K": {"a": 9.8, "b": 9.8, "c": 8.3}, "isotopically_pure_conductivity_W_per_m_K": 9.6, "conductivity_in_100_nm_grains_W_per_m_K": 4.2, "conductivity_by_axis_within_one_100_nm_grain_W_per_m_K": {"a": 4.6, "b": 4.6, "c": 3.4}, "frequency_below_which_heat_is_carried_in_100_nm_grains_cm-1": {"50%": 47, "90%": 87}, "percent_of_heat_by_the_lowest_three_branches_in_100_nm_grains": 60, "lattice_thermal_diffusivity_mm2_per_s": 6.4, "isochoric_heat_capacity_MJ_per_m3_K": 1.46, "heat_carriers": {"median_free_path_nm": 130, "median_speed_km_per_s": 1.9, "median_lifetime_ps": 59, "percent_of_heat_capacity_that_carries_half_the_heat": 1.0}, "frequency_below_which_heat_is_carried_cm-1": {"50%": 35, "90%": 72}, "percent_of_heat_by_frequency_cm-1": {"0 to 20": 22, "20 to 30": 17, "30 to 40": 19, "40 to 50": 17, "50 to 60": 7, "60 to 70": 6, "70 to 80": 6, "80 to 90": 2, "over 90": 4}, "percent_of_heat_by_branch": {"1": 32, "2": 26, "3": 22, "4": 2, "5": 4, "6": 5, "7 to 24": 10}, "modes_that_carry_the_most_heat": [{"branch": 3, "at": "q = (1/11, 0, 0)", "equivalent_wavevectors": 4, "frequency_cm-1": 19, "speed_km_per_s": 3.6, "lifetime_ps": 260, "percent_of_heat": 4.3}, {"branch": 1, "at": "q = (1/11, 0, 0)", "equivalent_wavevectors": 4, "frequency_cm-1": 12, "speed_km_per_s": 2.4, "lifetime_ps": 430, "percent_of_heat": 2.9}, {"branch": 3, "at": "q = (1/11, 0, 1/5)", "equivalent_wavevectors": 8, "frequency_cm-1": 30, "speed_km_per_s": 3.8, "lifetime_ps": 84, "percent_of_heat": 2.7}, {"branch": 3, "at": "q = (0, 0, 1/5)", "equivalent_wavevectors": 2, "frequency_cm-1": 21, "speed_km_per_s": 3.6, "lifetime_ps": 240, "percent_of_heat": 2.2}, {"branch": 2, "at": "q = (1/11, 0, 0)", "equivalent_wavevectors": 4, "frequency_cm-1": 12, "speed_km_per_s": 2.4, "lifetime_ps": 290, "percent_of_heat": 2.0}, {"branch": 2, "at": "q = (1/11, 0, 1/5)", "equivalent_wavevectors": 8, "frequency_cm-1": 18, "speed_km_per_s": 2.4, "lifetime_ps": 150, "percent_of_heat": 1.9}, {"branch": 1, "at": "q = (1/11, 0, 1/5)", "equivalent_wavevectors": 8, "frequency_cm-1": 13, "speed_km_per_s": 1.7, "lifetime_ps": 290, "percent_of_heat": 1.9}, {"branch": 2, "at": "q = (1/11, 1/11, 1/5)", "equivalent_wavevectors": 8, "frequency_cm-1": 17, "speed_km_per_s": 1.9, "lifetime_ps": 260, "percent_of_heat": 1.8}], "heat_capacity_weighted_anharmonic_linewidth_percent_of_frequency": 1.0, "cubic_forces_at_classical_thermal_displacements_percent_of_harmonic": 21, "four_phonon_percent_of_heat_carrying_phonons_scattering": 14, "tunnelling_percent_of_conductivity": 1}, "ground_state": {"method": "r²SCAN+rVV10", "program": "dft", "energy_above_hull_meV_per_atom": 15, "magnetic_order": "none"}, "notes_on_the_results": {"notes": ["The conductivity would be 18% higher without four-phonon scattering, and 1% lower in the relaxation-time approximation.", "Our own correction for the longest sound waves, which phono3py's mesh samples poorly, gives 12% of the conductivity.", "By the fitted force constants, the lowest optical mode at Γ is 58 cm⁻¹, moving the atoms mostly perpendicular to c, with 57% of its kinetic energy on Te, 29% on Cu (20% on Cu1) and 14% on Sn; and the lowest mode of the waves that double the cell, at q = (1/2, 1/2, 0), is 43 cm⁻¹, moving the atoms mostly perpendicular to c, with 56% of its kinetic energy on Te, 28% on Sn and 16% on Cu (14% on Cu2).", "A separate calculation of its harmonic spectrum, by frozen waves, found no imaginary mode at its own wavevectors."]}, "run_times": {"this_property": ["Drawing of randomly displaced supercells: 2 s on 4 vCPUs (AMD EPYC).", "r²SCAN+rVV10 single point, 55 runs: from 29 s (32 atoms, 16 k-points) to 3.2 min (32 atoms, 36 k-points) on 4 vCPUs, summing to 83 min.", "r²SCAN+rVV10 single point, 112 runs: from 12 s (32 atoms, 16 k-points) to 74 s (32 atoms, 32 k-points) on 16 vCPUs, summing to 47 min.", "r²SCAN+rVV10 single point, 15 runs: from 3 s (40 atoms, 16 k-points) to 4 s (40 atoms, 24 k-points) on one H100 GPU, summing to 53 s.", "r²SCAN DFPT permittivity and Born charges with their ground state (8 atoms, 200 k-points, further k-points of its own for the field's response): 9.4 min on 4 vCPUs (Intel Xeon Platinum 8488C).", "phono3py and FourPhonon, phonon Boltzmann transport with three-phonon scattering and randomly sampled four-phonon processes, after a fit of force constants to given forces (8 atoms, 1,210 three-phonon q-points): 4.5 min on 16 vCPUs (AMD EPYC).", "Together these used 20 vCPU-hours and 53 s of an H100."]}}